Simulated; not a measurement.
{"formula": "MgCrNi6", "space_group": "P4/mmm", "property": "magnetic ordering temperature, exchange couplings and magnons", "method": {"name": "r²SCAN linear response, with a classical Monte Carlo", "program": "The DFT code and UppASD 6.0.2"}, "notes": ["The spins are turned slightly, with all the electrons free to relax, and the energy is mapped on E = −Σ J e·e over pairs of unit vectors, so a positive J favours parallel spins.", "The Curie–Weiss temperature is much rougher than an ordering temperature, and can have the wrong sign where couplings compete.", "A coupling's neighbours are the number of such pairs that an atom of its first site has, on average.", "An element's sites are numbered as they come in the structure.", "The remaining notes are on the crystal's structure and ground state.", "r²SCAN puts the magnetic metals Cr, Fe and Co too low in energy beside many of their compounds, so one that has been made can seem unstable, most of all where that element is among its competing phases.", "r²SCAN can give a metal moments that are too large, or that the real one lacks, and can choose the wrong order."], "caution": "Some of these results are doubtful; see the notes after them.", "values": {"curie_temperature_K": 327, "mean_field_temperature_K": 437, "curie_weiss_temperature_K": 437, "model_keeps_the_order": true, "magnon_bandwidth_meV": 159, "mean_spins_by_hirshfeld_partitioning_μB": {"Cr": 2.34}, "chief_couplings": [{"pair": "Cr–Cr", "distance_Å": 3.56, "neighbours": 4, "J_meV": 14.5}, {"pair": "Cr–Cr", "distance_Å": 5.03, "neighbours": 4, "J_meV": 13.2}, {"pair": "Cr–Cr", "distance_Å": 7.12, "neighbours": 2, "J_meV": -1.6}, {"pair": "Cr–Cr", "distance_Å": 7.12, "neighbours": 4, "J_meV": -0.9}, {"pair": "Cr–Cr", "distance_Å": 7.96, "neighbours": 8, "J_meV": 1.5}, {"pair": "Cr–Cr", "distance_Å": 7.96, "neighbours": 8, "J_meV": -0.2}, {"pair": "Cr–Cr", "distance_Å": 8.72, "neighbours": 8, "J_meV": -0.7}, {"pair": "Cr–Cr", "distance_Å": 10.07, "neighbours": 4, "J_meV": -3.3}, {"pair": "Cr–Cr", "distance_Å": 10.07, "neighbours": 8, "J_meV": 0.0}]}, "structure": {"cell": {"a": 3.558, "c": 7.124}, "sites": [["Mg", "1a", 0, 0, 0], ["Cr", "1b", 0, 0, 0.5], ["Ni", "1c", 0.5, 0.5, 0], ["Ni", "1d", 0.5, 0.5, 0.5], ["Ni", "4i", 0, 0.5, 0.259]], "relaxed_in": "r²SCAN", "starting_structure": "a calculated one, made by putting other elements into a structure from the Materials Project or the Crystallography Open Database and relaxing it with the learned potential PET-OMat"}, "ground_state": {"method": "r²SCAN", "program": "dft", "energy_above_hull_meV_per_atom": 48, "magnetic_order": "ferrimagnetic"}, "notes_on_the_results": {"notes": ["In this calculation it is a metal. The moments on Ni1 (0.48 μB), Ni2 (0.16 μB) and Ni3 (0.30 μB) count as induced, and not as spins. Induced moments are by Hirshfeld's partitioning. The spins of Cr are given the atoms' own moments, by Hirshfeld's partitioning, since the DFT code's figure for the moment that turns with each is much smaller, or of the other sign. The magnons depend on that choice, and are rough.", "All of one atom's couplings add up to: Cr +113 meV. The model fades them out between 12 and 24 Å, and each sum is of the faded ones, though the chief couplings are given whole.", "In the model this order is stable against every small turn, so no spiral, canting or other order lies lower.", "The magnons are from linear spin-wave theory without anisotropy, and the stiffness D of ħω = Dq² is 2400 meV Å², the geometric mean of three principal values that run from 1700 to 2900. That is an exchange stiffness A of 5.6 pJ/m. The stiffness is for the crystal's own net moment, which is 0.23 times the sum of the model's spins. With the two so far apart, neither stiffness is given as a value. The higher magnons would be broadened by the electrons' spin flips.", "The response is on a k-mesh of 1,000 points, with a smearing of 0.1 eV.", "A metal's distant couplings converge slowly. In our test on 142 metals of up to 16 atoms, by the force theorem, a k-mesh 1.5 times as fine, with the couplings faded out by 36 Å, changed the mean-field temperature by a median 1%. It changed those stiffnesses and magnon speeds that we would give as values by a median 3%, and one in ten by over 14%, and it reversed the order's stability against small turns in 9 of the metals."]}, "run_times": {"this_property": ["r²SCAN single point (8 atoms, 192 k-points, spin-polarised, light settings): 9 s on 4 vCPUs (AMD EPYC).", "r²SCAN single point with exchange couplings (8 atoms, 1,000 k-points, spin-polarised): 17 min on 4 vCPUs (Intel Xeon).", "UppASD, classical Heisenberg Monte Carlo temperature scan with the model's ground state and spin waves (1 spin and 335 couplings per cell, supercells of some thousands of spins): 5.5 min on 2 vCPUs (Intel Xeon).", "Together these used 78 vCPU-minutes."]}}